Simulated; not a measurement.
{"formula": "AgZnSn", "space_group": "I4/mmm", "property": "Mössbauer parameters", "of": {"nucleus": "119Sn"}, "method": {"name": "r²SCAN", "program": "dft", "known_error": "In our tests its isomer shifts missed 27 measured ones by 0.12 mm/s on average, and its splittings were typically a quarter off, and too large for tin(II)."}, "notes": ["The parameters are for atoms at rest. Velocities are for the γ ray of 23.87 keV. The splitting has the sign of eQVzz, for the excited level's tabulated quadrupole moment Q of −132 mb (Stone, IAEA, INDC(NDS)-0833, 2021).", "The isomer shift is against CaSnO₃ or SnO₂, from the density at the nucleus by a straight line that is fitted to the measured shifts of 27 sites. How well it ranks similar crystals hasn't been tested.", "Spin–orbit coupling is left out, which can move the gradients at and beside Sn. In our tests it moved some heavy elements' by next to nothing, and Bi's in Bi₂Se₃ by over half.", "The remaining notes are on the crystal's structure and ground state.", "r²SCAN puts grey tin, the reference for Sn, about 0.1 eV per atom too far below white tin, the metal (against the real difference in Mehl et al., arXiv:2010.07168). So a metal's formation energy can be about 0.1 eV too high for each Sn atom, as our fit to measured intermetallics also finds, with a wide scatter. That changes its energy above the hull only where elemental Sn is a competing phase."], "values": {"sites": {"Sn": {"isomer_shift_mm_per_s": 2.64, "quadrupole_splitting_mm_per_s": -0.36, "Vzz_1e21_V_per_m2": 4.37, "asymmetry": 0, "Vzz_axis": "along c (towards a neighbouring Sn)"}}}, "structure": {"cell": {"a": 3.09, "c": 24.876}, "sites": [["Ag", "4e", 0, 0, 0.1557], ["Zn", "4e", 0, 0, 0.2794], ["Sn", "4e", 0, 0, 0.4334]], "relaxed_in": "r²SCAN", "starting_structure": "a calculated one from the Alexandria database"}, "ground_state": {"method": "r²SCAN", "program": "dft", "energy_above_hull_meV_per_atom": 106, "magnetic_order": "none"}, "notes_on_the_results": {"notes": ["At Sn, a coarser mesh of k-points changes the quadrupole splitting by 0.02 mm/s.", "By Löwdin's projections, Sn's valence shell holds 1.62 s and 2.65 p electrons, of which the p orbital along the axis of Vzz holds 0.95 electrons, and the two across it 0.85 each on average. These counts move charge from anions to cations, so they compare only between sites with like neighbours, and to about 0.03 electron. In our tests an imbalance of under 0.2 electron followed the gradient poorly. In a few test crystals an s electron was worth about +3.6 mm/s of shift, and a p electron −0.4."]}, "run_times": {"this_property": ["r²SCAN single point with electric field gradients (6 atoms, 3,872 k-points): 13 s on 16 vCPUs (AMD EPYC).", "r²SCAN single point with electric field gradients (6 atoms, 2,048 k-points): 43 s on 4 vCPUs (Intel Xeon).", "r²SCAN single point (6 atoms, 784 k-points): 26 s on 4 vCPUs (AMD EPYC).", "Together these used 8.1 vCPU-minutes."]}}